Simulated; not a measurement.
{"formula": "RbCdF3", "space_group": "Pm-3m", "property": "Seebeck coefficient against doping and temperature", "of": {"carriers": "holes"}, "method": {"name": "Boltzmann equation at a constant relaxation time, on r²SCAN's bands with spin–orbit coupling", "program": "The DFT code and BoltzTraP2 26.3.1", "known_error": "In our only tests with gaps over 1 eV in r²SCAN, on three oxides and TiCoSb, whose gaps reach 2.2 eV, it fell short of all 14 measured coefficients, typically by a third."}, "notes": ["BoltzTraP2 interpolated the bands from 153 k-points that symmetry leaves distinct, and misses further points near the edges by about 1 meV.", "Each mass is that of one parabolic band with as many holes and the same conductivity or Seebeck coefficient.", "While one sign of carrier conducts, the coefficient depends on how the relaxation time changes with energy, and not on its length. The second set of values has scattering in proportion to the density of states, which in doped crystals missed measurements by more, nearly always falling short, and sometimes had the wrong sign.", "Doping only moves the Fermi level in the static crystal's bands, which is crude at 10²¹ per cm³. Phonon drag and polarons are left out, and whether the crystal can be so doped or so heated isn't calculated.", "The remaining notes are on the crystal's structure and ground state.", "The gap of a halide in r²SCAN is typically 25 to 35% too narrow, by our tests."], "caution": "Some of these results are doubtful; see the notes after them.", "structure": {"cell": {"a": 4.415}, "sites": [["Rb", "1a", 0, 0, 0], ["Cd", "1b", 0.5, 0.5, 0.5], ["F", "3c", 0, 0.5, 0.5]], "relaxed_in": "r²SCAN", "starting_structure": "a calculated one from the Materials Project"}, "values": {"net_doping_per_cm3": [1e+18, 1e+19, 1e+20, 1e+21], "seebeck_coefficient_microvolt_per_K": {"300 K": [698, 500, 301, 108], "600 K": [755, 557, 358, 160], "900 K": [787, 588, 390, 191]}, "seebeck_coefficient_with_scattering_by_density_of_states_microvolt_per_K": {"300 K": [696, 498, 300, 109], "600 K": [756, 557, 359, 162], "900 K": [788, 590, 391, 193]}, "conductivity_over_relaxation_time_1e18_per_ohm_m_s": {"300 K": [0.026, 0.26, 2.6, 25], "600 K": [0.025, 0.25, 2.5, 25], "900 K": [0.024, 0.24, 2.4, 24]}, "fermi_level_below_the_valence_band_top_eV": {"300 K": [-0.16, -0.1, -0.04, 0.05], "600 K": [-0.35, -0.23, -0.11, 0.03], "900 K": [-0.56, -0.38, -0.2, 0.0]}, "conductivity_mass_in_electron_masses": {"300 K": [1.1, 1.1, 1.1, 1.1], "600 K": [1.1, 1.1, 1.1, 1.1], "900 K": [1.2, 1.2, 1.2, 1.2]}, "seebeck_mass_in_electron_masses": {"300 K": [4.9, 4.9, 4.8, 3.9], "600 K": [3.8, 3.8, 3.7, 3.4], "900 K": [3.2, 3.2, 3.2, 3.0]}, "highest_power_factor_over_relaxation_time_1e10_W_per_m_K2_s": {"300 K": 35, "600 K": 64, "900 K": 87}, "doping_at_that_power_factor_per_cm3": {"300 K": 5e+20, "600 K": 9e+20, "900 K": 1e+21}, "seebeck_coefficient_at_that_power_factor_microvolt_per_K": {"300 K": 170, "600 K": 173, "900 K": 191}, "gap_of_these_bands_eV": 3.95}, "ground_state": {"method": "r²SCAN", "program": "dft", "energy_above_hull_meV_per_atom": 0, "magnetic_order": "none"}, "notes_on_the_results": {"notes": ["The bands have a gap of 3.95 eV, against a gap of 3.96 eV without spin–orbit coupling.", "Within 0.3 eV of their top, the valence bands have maxima at R (one valley, shared by 2 bands). Valleys with a barrier of under 15 meV between them count as one.", "The highest power factor is sought among the dopings of 10¹⁷ to 10²¹ per cm³ that give the coefficient the carriers' own sign, and leave the Fermi level within 0.5 eV of the gap. At 900 K it is still rising at one of those limits."]}, "run_times": {"this_property": ["r²SCAN+SOC single point with band energies, 2 runs (5 atoms, 5×5×5 k-mesh): 6 s (bands at 28 k-points) and 15 s (bands at 77 k-points) on 4 vCPUs (Intel Xeon).", "r²SCAN+SOC single point with band energies (5 atoms, 5×5×5 k-mesh, bands at 88 k-points): 8 s on 16 vCPUs (AMD EPYC).", "BoltzTraP2, band interpolation and Boltzmann transport (5 atoms, 3 bands, 153 irreducible k-points): 4 s on 4 vCPUs (AMD EPYC).", "BoltzTraP2, band interpolation and search for valleys (5 atoms, 3 bands, 153 irreducible k-points): 3 s on 4 vCPUs (AMD EPYC).", "Together these used 4.0 vCPU-minutes."]}}